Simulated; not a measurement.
{"formula": "TlIrP2S7", "space_group": "C2", "property": "spin–orbit splittings at the band edges", "method": {"name": "r²SCAN with spin–orbit coupling", "program": "dft", "known_error": "In our tests on 11 semiconductors with no atom heavier than tellurium, r²SCAN's split-off energies were typically 5% under the measured ones (in Carrier and Wei, arXiv:cond-mat/0403409), while its gaps are usually too narrow, and its spin splittings have had only one test against measurement (Sakano et al., arXiv:1205.3005)."}, "notes": ["The bands, and so the gap, were made self-consistent with spin–orbit coupling, with no atom moved.", "Coordinates of k are in the reciprocal axes of the conventional cell.", "The remaining notes are on the crystal's structure and ground state.", "The gap in r²SCAN is typically 20 to 30% too narrow, by our tests.", "With spin–orbit coupling a gap in r²SCAN is usually too narrow, so it needn't be nearer the real one than the gap without."], "structure": {"cell": {"a": 8.72, "b": 9.6, "c": 6.3, "beta": 96.8}, "sites": [["Tl", "2a", 0, 0, 0], ["Ir", "2b", 0, 0.6033, 0.5], ["P", "4c", 0.2032, 0.2649, 0.5784], ["S", "2b", 0, 0.1406, 0.5], ["S", "4c", 0.1523, 0.4426, 0.725], ["S", "4c", 0.1657, 0.6315, 0.225], ["S", "4c", 0.1687, 0.7758, 0.6726]], "relaxed_in": "r²SCAN", "starting_structure": "a calculated one from the Open Quantum Materials Database"}, "values": {"r²SCAN_gap_without_the_coupling_eV": 1.77, "r²SCAN_gap_with_the_coupling_eV": 1.58, "valence_top_at": "near k = (0.55, 0.01, 0.28)", "conduction_bottom_at": "near k = (0.94, 0.02, −0.4)", "valence_spin_splitting_meV": 250, "conduction_spin_splitting_meV": 74, "conduction_spin_splitting_coefficient_α_eV_Å": 0.58}, "ground_state": {"method": "r²SCAN", "program": "dft", "energy_above_hull_meV_per_atom": 46, "magnetic_order": "none"}, "notes_on_the_results": {"notes": ["Without the coupling, neither edge is a threefold level that lies clear of the other bands, so no split-off energy is given.", "Spins at the valence edge: the band's two branches lie 245 meV apart, with their spins roughly along [0 0 1]. The edge is a valley away from the k-points at which time reversal makes them meet, so it has no linear coefficient. Of such points the band comes nearest to the edge at the zone-boundary point k = (0.5, 0.5, −0.5), 134 meV lower, near which its branches part by 2αk, with α of 0.63 eV Å roughly along [0 1 0], 0.20 roughly along [1 0 −1], and next to nothing at right angles to both.", "Spins at the conduction edge: the band's two branches lie 74 meV apart. The edge lies 0.110 Å⁻¹ from the zone-boundary point k = (0, 1, 0.5), where time reversal makes them meet, and 32 meV lower than the band there. Near that point they part by 2αk, with a linear coefficient α of 0.58 eV Å roughly along [2 0 −3], 0.17 along [0 1 0], and next to nothing at right angles to both. The spins keep mostly to one axis, roughly along [1 0 3]. Their component along it makes up 94% of their squared length, with each direction of k weighted by its splitting squared. Rashba's pattern makes up 44% of the spins' squared length, with the same weights."]}, "run_times": {"this_property": ["r²SCAN+SOC single point with band energies (11 atoms, 36 k-points, with a search for the band edges over many further k-points): 53 s on 16 vCPUs (Intel Xeon)."]}}